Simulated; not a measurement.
{"formula": "AgCu2PS4", "space_group": "Pmn2_1", "property": "Seebeck coefficient against doping and temperature", "of": {"carriers": "electrons"}, "method": {"name": "Boltzmann equation at a constant relaxation time, on HSE06's bands with spin–orbit coupling, as our own script fitted them to its levels and r²SCAN's", "program": "The DFT code and BoltzTraP2 26.3.1", "known_error": "In our only tests with gaps over 1 eV in r²SCAN, on three oxides and TiCoSb, whose gaps reach 2.2 eV, it fell short of all 14 measured coefficients, typically by a third."}, "notes": ["BoltzTraP2 interpolated the bands from 109 k-points that symmetry leaves distinct, and misses further points near the edges by about 3 meV.", "Each mass is that of one parabolic band with as many electrons and the same conductivity or Seebeck coefficient.", "The values without an axis are for grains of all orientations side by side.", "While one sign of carrier conducts, the coefficient depends on how the relaxation time changes with energy, and not on its length. The second set of values has scattering in proportion to the density of states, which in doped crystals missed measurements by more, nearly always falling short, and sometimes had the wrong sign.", "Doping only moves the Fermi level in the static crystal's bands, which is crude at 10²¹ per cm³. Phonon drag and polarons are left out, and whether the crystal can be so doped or so heated isn't calculated.", "The remaining notes are on the crystal's structure and ground state.", "r²SCAN puts Cu's and Ag's filled d levels too high, so such a compound's gap is typically 0.6 to 1.1 eV too narrow, and can close."], "values": {"net_doping_per_cm3": [1e+18, 1e+19, 1e+20, 1e+21], "seebeck_coefficient_microvolt_per_K": {"300 K": [-332, -159, -116, -58], "600 K": [-530, -344, -211, -106], "900 K": [-660, -464, -285, -136]}, "seebeck_coefficient_with_scattering_by_density_of_states_microvolt_per_K": {"300 K": [-272, -99, 42, 3], "600 K": [-397, -205, -40, 44], "900 K": [-497, -300, -114, 25]}, "seebeck_coefficient_by_axis_microvolt_per_K": {"a": {"300 K": [-334, -162, -127, -66], "600 K": [-546, -359, -226, -112], "900 K": [-673, -477, -297, -140]}, "b": {"300 K": [-327, -152, -77, -43], "600 K": [-491, -303, -164, -90], "900 K": [-617, -422, -246, -122]}, "c": {"300 K": [-335, -162, -131, -54], "600 K": [-543, -357, -222, -105], "900 K": [-669, -473, -292, -136]}}, "conductivity_over_relaxation_time_1e18_per_ohm_m_s": {"300 K": [0.097, 0.92, 5.5, 27], "600 K": [0.055, 0.53, 4.0, 23], "900 K": [0.032, 0.31, 2.8, 20]}, "conductivity_over_relaxation_time_by_axis_1e18_per_ohm_m_s": {"a": {"300 K": [0.11, 1.0, 6.5, 37], "600 K": [0.065, 0.62, 4.9, 32], "900 K": [0.04, 0.4, 3.7, 27]}, "b": {"300 K": [0.091, 0.84, 4.2, 11], "600 K": [0.044, 0.41, 2.7, 11], "900 K": [0.021, 0.2, 1.7, 9.3]}, "c": {"300 K": [0.094, 0.9, 5.8, 31], "600 K": [0.057, 0.55, 4.3, 27], "900 K": [0.035, 0.34, 3.1, 23]}}, "fermi_level_above_the_conduction_band_bottom_eV": {"300 K": [-0.03, 0.05, 0.16, 0.29], "600 K": [-0.16, -0.04, 0.1, 0.26], "900 K": [-0.35, -0.17, 0.02, 0.23]}, "conductivity_mass_in_electron_masses": {"300 K": [0.29, 0.31, 0.51, 1.1], "600 K": [0.51, 0.54, 0.71, 1.2], "900 K": [0.88, 0.9, 0.99, 1.4]}, "seebeck_mass_in_electron_masses": {"300 K": [0.28, 0.31, 0.93, 2.0], "600 K": [0.67, 0.72, 1.1, 1.9], "900 K": [1.2, 1.2, 1.4, 1.8]}, "highest_power_factor_over_relaxation_time_1e10_W_per_m_K2_s": {"300 K": 13, "600 K": 28, "900 K": 38}, "doping_at_that_power_factor_per_cm3": {"300 K": 4e+20, "600 K": 6e+20, "900 K": 7e+20}, "seebeck_coefficient_at_that_power_factor_microvolt_per_K": {"300 K": -95, "600 K": -134, "900 K": -160}, "with_a_coefficient_of_at_least_100_microvolt_per_K": {"highest_power_factor_over_relaxation_time_1e10_W_per_m_K2_s": {"300 K": 13}, "doping_at_that_power_factor_per_cm3": {"300 K": 3e+20}, "seebeck_coefficient_at_that_power_factor_microvolt_per_K": {"300 K": -101}}, "gap_of_these_bands_eV": 2.42}, "structure": {"cell": {"a": 7.633, "b": 6.267, "c": 6.176}, "sites": [["Ag", "2a", 0, 0.1486, 0], ["Cu", "4b", 0.2486, 0.3187, 0.5009], ["P", "2a", 0, 0.8129, 0.5085], ["S", "2a", 0, 0.1343, 0.5937], ["S", "2a", 0, 0.779, 0.174], ["S", "4b", 0.2204, 0.6622, 0.6333]], "relaxed_in": "r²SCAN", "starting_structure": "a calculated one from the Materials Project"}, "ground_state": {"method": "r²SCAN", "program": "dft", "energy_above_hull_meV_per_atom": 0, "magnetic_order": "none"}, "notes_on_the_results": {"notes": ["The bands are r²SCAN's, corrected by a fit to HSE06's own levels at 38 k-points. Near the edges the fit misses a point that is left out of it by about 5 meV, on average.", "The bands have a gap of 2.42 eV, against a gap of 1.52 eV in r²SCAN with spin–orbit coupling.", "Within 0.3 eV of their bottom, the conduction bands have minima at Γ (one valley), at a point near k = (0, 0, 0.35) (2 valleys, 0.17 eV higher), at a point near k = (0, 0.37, 0.3) (2 valleys, 0.19 eV higher), at the zone-boundary point k = (0, 0, 0.5) (one valley, with one spin, 0.28 eV higher) and further off at other points. Here k is in the reciprocal axes of the conventional cell. Valleys with a barrier of under 15 meV between them count as one. Where the coupling parts the spins, a valley that is named for a point may lie beside it.", "The highest power factor is sought among the dopings of 10¹⁷ to 10²¹ per cm³ that give the coefficient the carriers' own sign, and leave the Fermi level within 0.5 eV of the gap. At 300 K its coefficient is under 100 μV/K in size, so the carriers' own conduction of heat would leave a poor thermoelectric."]}, "run_times": {"this_property": ["r²SCAN+SOC single point with band energies, 5 runs (16 atoms, 36 k-points): from 37 s (bands at 8 k-points) to 2.3 min (bands at 76 k-points) on 16 vCPUs (AMD EPYC), summing to 5.8 min.", "Gaussian-process model of a hybrid's correction to the bands, 3 runs: 2 to 3 s each on 4 vCPUs (AMD EPYC), summing to 7 s.", "HSE06+SOC single point with band energies, 5 runs (16 atoms, 3×3×3 k-mesh, bands at 6 k-points, light settings): 3.4 to 6.0 min each on 32 vCPUs (AMD EPYC), summing to 22 min.", "BoltzTraP2, band interpolation and Boltzmann transport (16 atoms, 22 bands, 109 irreducible k-points): 8 s on 4 vCPUs (AMD EPYC).", "BoltzTraP2, band interpolation and search for valleys (16 atoms, 22 bands, 109 irreducible k-points): 5 s on 4 vCPUs (AMD EPYC).", "Together these used 13 vCPU-hours."]}}